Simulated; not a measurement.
{"formula": "WMnIr2", "space_group": "P4/mmm", "property": "Mössbauer parameters", "of": {"nucleus": "193Ir"}, "method": {"name": "r²SCAN", "program": "dft", "known_error": "These runs use the DFT code's usual PAW data, as the ground state did."}, "notes": ["The hyperfine field rests on the calculated magnetic order, leaves out its orbital and dipolar parts, which can be as large, and isn't given as a value. It has hardly been tested at this nucleus, and may be several times off.", "Spin–orbit coupling is left out, which can move the gradients at and beside W and Ir. In our tests it moved some heavy elements' by next to nothing, and Bi's in Bi₂Se₃ by over half.", "The gradients are those of the magnetic state, whose order, uneven filling of the orbitals or slight distortion can give a site a gradient or an asymmetry that the structure's symmetry forbids.", "The remaining notes are on the crystal's structure and ground state.", "r²SCAN can give a metal moments that are too large, or that the real one lacks, and can choose the wrong order."], "values": {"sites": {"Ir": {"isomer_shift_mm_per_s": 0.89, "quadrupole_splitting_mm_per_s": -1.08, "Vzz_1e21_V_per_m2": -6.49, "asymmetry": 0.69, "Vzz_axis": "at right angles to c", "contact_hyperfine_field_T": null}}}, "structure": {"cell": {"a": 3.857, "c": 3.782}, "sites": [["W", "1a", 0, 0, 0], ["Mn", "1c", 0.5, 0.5, 0], ["Ir", "2e", 0, 0.5, 0.5]], "relaxed_in": "r²SCAN", "starting_structure": "a calculated one from the Alexandria database"}, "ground_state": {"method": "r²SCAN", "program": "dft", "energy_above_hull_meV_per_atom": 122, "magnetic_order": "ferrimagnetic"}, "notes_on_the_results": {"notes": ["The parameters are for atoms at rest. Velocities are for the γ ray of 73 keV. The splitting has the sign of eQVzz, for the ground level's tabulated quadrupole moment Q of +751 mb (Stone, IAEA, INDC(NDS)-0833, 2021).", "At Ir the calculation gives a contact hyperfine field of −51.9 T, counted as positive along the crystal's net spin moment.", "By Löwdin's projections in the DFT code, Ir's d orbitals hold 7.92 electrons, and dxy + dx²−y² − (dxz + dyz)/2 − dz² is +0.04, with z along the axis of Vzz. These counts move charge from anions to cations, so they compare only between sites with like neighbours, and to about 0.03 electron. A positive imbalance makes Vzz more positive, but uneven p orbitals, which aren't counted, often outweigh it.", "The isomer shift is against Ir metal, from the density at the nucleus by a straight line that is fitted to the measured shifts of 7 sites. So few sites make the known error itself unsure, and five of them are complex ions, which we calculated in salts of our own choice."]}, "run_times": {"this_property": ["r²SCAN single point with electric field gradients (4 atoms, 17,640 k-points, spin-polarised): 52 s on 16 vCPUs (Intel Xeon).", "r²SCAN single point with electric field gradients on a coarser k-mesh as a check (4 atoms, 6,750 k-points, spin-polarised): 1.7 min on 4 vCPUs (Intel Xeon).", "r²SCAN single point (4 atoms, 3,456 k-points, spin-polarised): 88 s on 4 vCPUs (AMD EPYC).", "Together these used 26 vCPU-minutes."]}}